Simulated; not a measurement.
{"subject": "β-Ga₂O₃ with Hf on 1.67% of the Ga sites (6.3×10²⁰ cm⁻³)", "series": ["Dopants on 1.67% of the Ga sites of β-Ga₂O₃ (6.3×10²⁰ cm⁻³)", "Hf on Ga in β-Ga₂O₃"], "host": {"name": "β-Ga₂O₃", "space_group": "C2/m", "conventional_vectors_ang": {"a": [12.256, 0.0, 0.005], "b": [0.0, 3.04, 0.0], "c": [-1.389, 0.0, 5.641]}, "about": "Its lattice was relaxed beforehand in our DFT code, with r²SCAN.", "conduction_edge_at": "Γ", "valence_edge_at": "a point 0.70 Å⁻¹ from Γ"}, "cell": {"about": "One neutral dopant in a periodic cell with the undoped lattice, so the dopants form an ordered array, all of them substitutional, with no pairs, clusters or compensating defects. It doesn't show whether so much can be dissolved, or how much of it would be active in a real sample. In particular, one neutral dopant can't form a negative DX centre by taking another's electron.", "formula": "Ga59O90Hf", "nearest_dopants_apart_ang": 12.1, "vectors_ang": [[7.517, 7.599, -5.638], [7.517, -7.599, -5.638], [-10.868, 0.0, -5.646]]}, "structure": {"method": "r²SCAN in VASP 6.6.1 (our patched build), on a k-mesh of 3×3×3, through Γ, with our own optimiser. PBEsol first relaxed 12 starts with no symmetry in a cell of 60 atoms: the dopant on each of the 2 distinct sites, and on the best one or two, with its neighbours moved out or in, with a bond broken in either of two ways, and shaken. r²SCAN then relaxed the lowest few there, each with the symmetry that it nearly had, and the best once more with no symmetry and a bond stretched. The lowest, and up to three others that might be lower at this concentration, were then relaxed in this cell. A form with less symmetry is taken only if it's lower by about 0.03 eV. In r²SCAN, a dopant whose valence differs from the replaced atom's began with a moment, and unless one is given lost it, or was lower without it. A hybrid's own relaxation, which wasn't run, might trap a carrier that this leaves free.", "site": "Ga 4i, beside 6 O", "point_group": "m", "keeps_the_site's_symmetry": true, "dopant's_move_ang": 0.07, "bonds_ang": ["O 2.004", "O 2.004", "O 2.015", "O 2.101", "O 2.143", "O 2.143"], "the_replaced_atom's_bonds_ang": ["O 1.938", "O 1.945", "O 1.945", "O 2.012", "O 2.073", "O 2.073"], "atoms_near_the_dopant_ang": ["Hf 0.000 0.000 0.000", "O -0.372 1.597 1.153", "O -0.372 -1.596 1.153", "O 1.994 0.000 0.291", "O -1.961 0.000 -0.755", "O 0.159 -1.537 -1.485", "O 0.159 1.537 -1.485", "Ga -0.006 3.113 -0.078", "Ga -0.006 -3.113 -0.078", "Ga -1.764 -1.543 -2.192", "Ga -1.764 1.543 -2.192", "O 1.094 0.000 3.093", "Ga 0.110 1.553 2.948", "Ga 0.110 -1.553 2.948", "Ga -3.316 0.000 0.556", "Ga 2.977 -1.557 0.570", "Ga 2.977 1.557 0.570", "O 2.478 0.000 -2.464", "Ga 1.506 -1.529 -2.799", "Ga 1.506 1.530 -2.799", "O -1.380 0.000 -3.303", "O -2.744 0.000 2.306", "O 1.898 -3.030 0.273", "O 1.898 3.030 0.273", "O -1.892 3.028 -0.758", "O -1.892 -3.028 -0.758"]}, "lattice_strain": {"method": "r²SCAN in VASP 6.6.1 (our patched build): the doped cell's stress, less the undoped cell's and corrected for the plane waves' cutoff and the forces left on its atoms, over the host's stiffness. This is the strain that would free the cell, to first order, averaged over the dopant's orientations. It includes the free carriers' own effect. The bands below are at the undoped lattice, and the gap's further change is the undoped host's under this strain, in r²SCAN.", "known_error": "Against measured lattices, for 17 dopants in Si, Ge, diamond, GaAs, GaSb and two oxides, the median error in the strain over the dopants' density was 0.25 Å³, or 9%, with every sign right, which passed our check. In those oxides, Nb's in SrTiO₃ was 1% too large, and Sn's in In₂O₃ 37% too small. It has no layered host.", "mean_linear_strain_percent": 0.292, "by_axis_percent": {"along a": 0.352, "along b": 0.279, "normal to a and b": 0.245}, "linear_strain_over_the_dopants'_density_ang3": 4.6, "gap's_further_change_eV": -0.07}, "bands": {"method": "Each method is a self-consistent run in VASP 6.6.1 (our patched build) on the structure above, with a Gaussian smearing of 0.08 eV and no spin–orbit coupling. Our own script unfolds its orbitals by projecting them on the host's Bloch states. A doped cell's band edge is where most of the weight of the host's edge state has gone, so the dopant's own states may lie in the gap beyond it. Where the dopant splits degenerate states, an edge or valley is the mean of those that fold onto one k-point of the cell. Changes are from the same cell with no dopant, and an edge's own shift is against the mean potential at the cores of the host's atoms beyond the dopant's neighbours. A share on an atom is that of the weight within all the atoms' spheres. Carriers count as free where over half of their orbital (or 35%, if that gives a whole number of them) lies on the host's few states nearest the edge, or nearly all on its nearest dozen, and the edge itself holds some. Two filled orbitals that share one such state evenly count as one. The plane waves reach 430 eV, with the PAW files Ga_d_GW, Hf_pv and O_GW. The undoped host's Fermi surface for that many carriers comes from fine k-meshes of its primitive cell, in the same method, at 0 K, and gives the rigid bands' values. The unfolded band's shift and slope at one pair of k-points then give the values with the dopant, and those with the same carriers in a uniform background in its place. Those points lie away from the array's Bragg planes, on HSE06's surface for the nearest of 0.5, 1, 2 or 3 carriers in the cell. An ordered array also slows an orbital just by mixing in the host's states that it folds nearby, as a random alloy wouldn't. So the slope is divided by that which the same mixture of up to 14 of the nearest would have in the rigid bands. The Fermi level and the edges keep the array's repulsion between those states, except among nearly level ones, whose mean is taken. The optical mass is ne²/ε₀ωp², with ωp unscreened, so a measured plasma edge lies lower by about √ε∞. It has no enhancement by phonons. None of these functionals has the carriers' dynamical screening, which narrows a real doped crystal's gap, and only the hybrid has part of their exchange. The absorption edge is the lowest vertical transition that the carriers don't block, whether or not it's allowed, with no excitons or band tails. The band that holds no carriers is taken to shift as its edge does. The array folds host states near the conduction edge onto each other, and the dopant's self-consistent potential mixes them. The scattering potential is the root-mean-square matrix element between those that first become nearly level, about 0.92 eV from the edge and 0.56 Å⁻¹ apart, times the cell's volume. Where a second band is nearly level at the same wavevector, the mean includes the element with it too, which may be zero by symmetry. In the Born approximation the rate of scattering between them goes as its square. It isn't a mobility, and says nothing of scattering between other states. It's left out where the dopant mixes them strongly with further levels. Levels are from the doped cell's valence edge, and their ranges are over the k-points that were run. The dopant's own are the states with over a quarter of their weight on it, within the energies that were looked at.", "known_error": "The masses missed our check against measured plasma energies: for 10 pairs of host and dopant, HSE06's median error was 32%, and the meta-GGAs' 19 to 34%. In HSE06, Mo in In₂O₃ got no mass, and counts as a miss. P in Ge was within 1%, Sn in In₂O₃ about 10% too light, C in GaAs 45% too heavy, and Nb in SrTiO₃ 65% too light. Two labs' masses for Al in ZnO themselves differ by a factor of 1.8. The rise of the absorption edge, or of the Fermi level over the valence edge, missed our check: for 10 donors in oxides and GaN, HSE06's was always above the measured one, by a median of 0.24 eV, or 82%, and the meta-GGAs' by 0.23 to 0.29 eV. It had the right order in 39 of the 41 pairs of one lab's samples that differ by over 0.05 eV. The gap's narrowing by carriers missed our check: for Si in β-Ga₂O₃ and Zn in GaAs, HSE06 gave only about 12% of that inferred from measurements, and the meta-GGAs about 5%. In our tests on F in ZnO and Al in Si, a cutoff of 620 eV with finer grids moved the meta-GGAs' change of gap, Fermi level and mass by at most 1%. For Al in 54 atoms of Si, a finer k-mesh moved HSE06's by 3%, 1% and under 1%. The array's shape matters. For 147 dopants in two shapes of cell, scaled to one concentration, r²SCAN's change of gap differed by a median of 0.012 eV (28% of it), and for one in ten by over 0.04 eV, or more than its own size. Between two shapes of cell, for 120 donors and acceptors in r²SCAN, the dopant's effect on the Fermi level differed by a median of 0.006 eV (2% of its depth), and for one in ten by over 0.04 eV (9%). Its effect on the mass differed by under 4% of the mass for nine in ten.", "r²SCAN, a meta-GGA": {"k_mesh": "3×3×3, through Γ", "spin": "It was run without spin.", "outcome": "Each dopant gives 1 free electron to the host's conduction band, or 6.3×10²⁰ cm⁻³.", "undoped_gap_eV": 2.964, "gap_change_eV": 0.043, "conduction_edge": {"shift_eV": 0.017, "weight_kept_percent": 99, "on_the_dopant_percent": 0.5}, "valence_edge": {"shift_eV": -0.026, "weight_kept_percent": 97, "on_the_dopant_percent": 0.0}, "free_electrons": {"with_the_dopant": {"fermi_level_above_the_conduction_edge_eV": 0.826, "fermi_level_above_the_valence_edge_eV": 3.834, "absorption_edge's_rise_eV": 0.871, "optical_mass_in_electron_masses": 0.394, "unscreened_plasma_energy_eV": 1.49}, "undoped_in_a_uniform_background": {"gap_change_eV": -0.008, "fermi_level_above_the_conduction_edge_eV": 0.84, "absorption_edge's_rise_eV": 0.834, "optical_mass_in_electron_masses": 0.389, "unscreened_plasma_energy_eV": 1.5}, "undoped_with_rigid_bands": {"fermi_level_above_the_conduction_edge_eV": 0.838, "absorption_edge's_rise_eV": 0.839, "optical_mass_in_electron_masses": 0.39, "optical_mass_by_axis": {"along a": 0.397, "along b": 0.39, "normal to a and b": 0.381}, "unscreened_plasma_energy_eV": 1.5, "states_at_the_fermi_level_per_eV_cm3": 1.4e+21}, "rigid_bands'_change_with_spin_orbit_coupling": {"fermi_level's_depth_eV": 0.0, "optical_mass_percent": 0}}, "band_at_the_fermi_surface": {"slope_over_the_undoped_band's": 0.99, "with_only_the_seven_nearest_put_down_to_the_array": 0.99, "with_the_array's_own_slowing": 0.99, "weight_kept_percent": 99, "on_the_dopant_percent": 0.4, "on_the_replaced_atom_when_undoped_percent": 0.9}, "scattering_potential_for_electrons_eV_ang3": 11.0, "dopant's_own_levels": [{"shell": "d", "lies": "in the conduction band", "mean_eV": 5.78, "range_eV": [5.33, 6.14], "filled_percent": 0, "on_the_dopant_percent": 44}], "energies_looked_at_eV": [-1.2, 6.5]}, "TASK, a meta-GGA made for band gaps": {"k_mesh": "3×3×3, through Γ", "spin": "It was run without spin.", "outcome": "Each dopant gives 1 free electron to the host's conduction band, or 6.3×10²⁰ cm⁻³.", "undoped_gap_eV": 4.06, "gap_change_eV": 0.028, "conduction_edge": {"shift_eV": 0.0, "weight_kept_percent": 99, "on_the_dopant_percent": 0.4}, "valence_edge": {"shift_eV": -0.028, "weight_kept_percent": 97, "on_the_dopant_percent": 0.0}, "free_electrons": {"with_the_dopant": {"fermi_level_above_the_conduction_edge_eV": 0.765, "fermi_level_above_the_valence_edge_eV": 4.853, "absorption_edge's_rise_eV": 0.795, "optical_mass_in_electron_masses": 0.409, "unscreened_plasma_energy_eV": 1.46}, "undoped_in_a_uniform_background": {"gap_change_eV": -0.024, "fermi_level_above_the_conduction_edge_eV": 0.776, "absorption_edge's_rise_eV": 0.755, "optical_mass_in_electron_masses": 0.405, "unscreened_plasma_energy_eV": 1.47}, "undoped_with_rigid_bands": {"fermi_level_above_the_conduction_edge_eV": 0.773, "absorption_edge's_rise_eV": 0.775, "optical_mass_in_electron_masses": 0.406, "optical_mass_by_axis": {"along a": 0.42, "along b": 0.403, "normal to a and b": 0.395}, "unscreened_plasma_energy_eV": 1.47, "states_at_the_fermi_level_per_eV_cm3": 1.4e+21}}, "band_at_the_fermi_surface": {"slope_over_the_undoped_band's": 0.99, "with_only_the_seven_nearest_put_down_to_the_array": 0.99, "with_the_array's_own_slowing": 0.99, "weight_kept_percent": 99, "on_the_dopant_percent": 0.4, "on_the_replaced_atom_when_undoped_percent": 0.9}, "scattering_potential_for_electrons_eV_ang3": 12.0, "dopant's_own_levels": [{"shell": "d", "lies": "in the conduction band", "mean_eV": 6.65, "range_eV": [6.29, 6.87], "filled_percent": 0, "on_the_dopant_percent": 52}], "energies_looked_at_eV": [-1.2, 7.6]}, "LAK, a meta-GGA made for gaps and bonding": {"k_mesh": "3×3×3, through Γ", "spin": "It was run without spin.", "outcome": "Each dopant gives 1 free electron to the host's conduction band, or 6.3×10²⁰ cm⁻³.", "undoped_gap_eV": 3.245, "gap_change_eV": 0.047, "conduction_edge": {"shift_eV": 0.02, "weight_kept_percent": 99, "on_the_dopant_percent": 0.4}, "valence_edge": {"shift_eV": -0.028, "weight_kept_percent": 98, "on_the_dopant_percent": 0.0}, "free_electrons": {"with_the_dopant": {"fermi_level_above_the_conduction_edge_eV": 0.808, "fermi_level_above_the_valence_edge_eV": 4.1, "absorption_edge's_rise_eV": 0.856, "optical_mass_in_electron_masses": 0.397, "unscreened_plasma_energy_eV": 1.48}, "undoped_in_a_uniform_background": {"gap_change_eV": -0.003, "fermi_level_above_the_conduction_edge_eV": 0.82, "absorption_edge's_rise_eV": 0.818, "optical_mass_in_electron_masses": 0.392, "unscreened_plasma_energy_eV": 1.49}, "undoped_with_rigid_bands": {"fermi_level_above_the_conduction_edge_eV": 0.82, "absorption_edge's_rise_eV": 0.82, "optical_mass_in_electron_masses": 0.393, "optical_mass_by_axis": {"along a": 0.4, "along b": 0.393, "normal to a and b": 0.385}, "unscreened_plasma_energy_eV": 1.49, "states_at_the_fermi_level_per_eV_cm3": 1.4e+21}}, "band_at_the_fermi_surface": {"slope_over_the_undoped_band's": 0.99, "with_only_the_seven_nearest_put_down_to_the_array": 0.99, "with_the_array's_own_slowing": 0.99, "weight_kept_percent": 99, "on_the_dopant_percent": 0.5, "on_the_replaced_atom_when_undoped_percent": 0.9}, "scattering_potential_for_electrons_eV_ang3": 10.0, "dopant's_own_levels": [{"shell": "d", "lies": "in the conduction band", "mean_eV": 6.02, "range_eV": [5.59, 6.39], "filled_percent": 0, "on_the_dopant_percent": 48}], "energies_looked_at_eV": [-1.2, 6.8]}, "no_result": {"HSE06": "It wasn't run in this cell."}, "agreement": "The methods agree on the number of free carriers. At the undoped lattice the gap widens in r²SCAN, TASK and LAK. Against the rigid bands', the optical mass changes by no more than 8% in r²SCAN, TASK and LAK."}, "run_times": ["PBEsol relaxation of a doped cell in VASP, 12 runs (60 atoms): 355 to 1,018 s each on 8 vCPUs (AMD EPYC, Intel Xeon).", "r²SCAN relaxation of a doped cell in VASP, 9 runs (60 to 150 atoms): 503 to 6,868 s each on 32 vCPUs (AMD EPYC, Intel Xeon).", "r²SCAN bands of the doped cell in VASP (150 atoms): 2,894 s on 32 vCPUs (AMD EPYC).", "r²SCAN bands of the undoped cell in VASP (150 atoms): 3,555 s on 32 vCPUs (AMD EPYC).", "r²SCAN bands of the undoped cell with carriers in a uniform background in VASP (150 atoms): 3,243 s on 32 vCPUs (AMD EPYC).", "TASK bands of the doped cell in VASP (150 atoms): 3,810 s on 32 vCPUs (AMD EPYC).", "TASK bands of the undoped cell in VASP (150 atoms): 3,076 s on 32 vCPUs (Intel Xeon).", "TASK bands of the undoped cell with carriers in a uniform background in VASP (150 atoms): 4,415 s on 32 vCPUs (AMD EPYC).", "LAK bands of the doped cell in VASP (150 atoms): 3,079 s on 32 vCPUs (AMD EPYC).", "LAK bands of the undoped cell in VASP (150 atoms): 3,774 s on 32 vCPUs (AMD EPYC).", "LAK bands of the undoped cell with carriers in a uniform background in VASP (150 atoms): 4,070 s on 32 vCPUs (AMD EPYC).", "r²SCAN stress of the doped cell in VASP (150 atoms): 3,479 s on 32 vCPUs (Intel Xeon).", "r²SCAN stress of the undoped cell in VASP (150 atoms): 4,655 s on 32 vCPUs (AMD EPYC)."]}